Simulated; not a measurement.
{"formula": "GdBi4O8", "space_group": "Cm", "property": "band gap", "method": {"name": "HSE06, without phonons or spin–orbit coupling", "program": "dft", "known_error": "In our tests on 56 compounds of Tl, Pb or Bi, HSE06 without spin–orbit coupling missed the measured gap by 0.5 eV on average, and was usually too wide."}, "notes": ["Whether the gap is direct is judged in the zone of the magnetic cell, which is twice as large as the crystal's primitive cell and folds its bands.", "Spin–orbit coupling, which is left out, may narrow or close this gap.", "In our tests on 266 insulators with bismuth, it took 0.45 eV off the gap in the median, and up to 1.7.", "HSE06 with spin–orbit coupling isn't set up here for magnets.", "The remaining notes are on the crystal's structure and ground state.", "The ground state's two gaps alone don't show whether spin–orbit coupling has inverted the bands.", "Without a U, r²SCAN can turn an insulating oxide or halide with moments into a metal.", "r²SCAN can choose the wrong magnetic order in a metal."], "caution": "The crystal's structure or ground state is in some doubt; see the notes after the results.", "structure": {"cell": {"a": 13.499, "b": 3.713, "c": 9.882, "beta": 120.76}, "sites": [["Gd", "2a", 0, 0, 0], ["Bi", "2a", 0.1596, 0, 0.745], ["Bi", "2a", 0.3866, 0, 0.6293], ["Bi", "2a", 0.5451, 0, 0.359], ["Bi", "2a", 0.7721, 0, 0.1842], ["O", "2a", 0.1568, 0, 0.5128], ["O", "2a", 0.1887, 0, 0.0297], ["O", "2a", 0.3491, 0, 0.3372], ["O", "2a", 0.3925, 0, 0.8593], ["O", "2a", 0.5654, 0, 0.6393], ["O", "2a", 0.6041, 0, 0.1789], ["O", "2a", 0.9311, 0, 0.1724], ["O", "2a", 0.9808, 0, 0.7396]], "relaxed_in": "r²SCAN", "starting_structure": "a calculated one from the Materials Project"}, "values": {"band_gap_eV": 0.59, "gap_type": "indirect", "least_direct_gap_eV": 0.72, "band_gap_with_spin_orbit_eV": null}, "ground_state": {"method": "r²SCAN", "program": "dft", "energy_above_hull_meV_per_atom": 111, "band_gap_eV": 0.0, "band_gap_with_spin_orbit_eV": 0.08, "magnetic_order": "antiferromagnetic", "kind_of_order_is_decided_in_this_method": false}, "notes_on_the_results": {"notes": ["The structure was relaxed as a metal's, since r²SCAN leaves it no gap.", "The remaining notes are on the crystal's structure and ground state.", "The magnetic order is undecided, since the lowest states are too close to rank with confidence."]}, "run_times": {"this_property": ["HSE06 single point with band energies, 2 runs (26 atoms, 45 k-points, spin-polarised): 2.2 min (bands at 5 k-points) and 2.4 min (bands at 7 k-points) on 32 vCPUs (AMD EPYC).", "PBEsol+U single point, 2 runs (26 atoms, 6 k-points, spin-polarised): 8 to 15 s each on 4 vCPUs.", "PBEsol+U search for the lowest filling of the orbitals (26 atoms, 6 k-points, spin-polarised, light settings): 18 s on 4 vCPUs (Intel Xeon 6975P-C).", "HSE06 single point with band energies (26 atoms, 45 k-points, bands at 5 k-points, spin-polarised): 12 min on 32 vCPUs (AMD EPYC).", "Together these used 9.0 vCPU-hours."]}}